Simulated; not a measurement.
{"formula": "Cu3POSe3", "space_group": "Cm", "property": "point defect", "of": {"defect": "F on O's site"}, "method": {"name": "HSE06 supercell at one k-point, with the atoms held where r²SCAN left them after a search in PBEsol, and corrected for its size", "program": "VASP 6.6.1, with our DFT code for the band gap and the permittivities, our DFT code for the step to the valence-band top, and pydefect 0.10.1 for the correction", "known_error": "Twenty donors' levels were 0.13 eV from measured ones on average, but the eight deeper than 0.1 eV were 0.3 off and the worst 1.2. Any check of this hybrid's levels against measurement, here or in the notes, used r²SCAN's step from the supercell's highest filled level to the valence-band top. None was repeated with the hybrid's own step, which is used here. That step is calculated in our DFT code, and is taken to be the same in VASP."}, "notes": ["Charges from +1 to −1 were calculated, in a supercell of 48 atoms whose images lie 9.9 Å apart. There, at one mean-value k-point, away from Γ, VASP relaxed ten defect structures with PBEsol, and then, with r²SCAN, the best at each charge that the defect held. A relaxation stops, often at its first step in the second functional, once it is predicted to gain under 4 meV more in the first or 8 meV in the second, and that gain is counted. One that runs out of steps may have up to 50 meV left. The size correction (after Kumagai and Oba) uses a static permittivity of 9.6 to 15.2 by axis.", "Only the nearest neighbours are listed, so longer bonds may be left out.", "The remaining notes are on the crystal's structure and ground state.", "r²SCAN binds monovalent Cu in oxides too weakly against divalent Cu and the metal, by about 0.1 eV for each Cu atom in our test against measurement. So it makes Cu₂O unstable against CuO and Cu, though the real one is stable.", "r²SCAN puts Cu's and Ag's filled d levels too high, so such a compound's gap is typically 0.6 to 1.1 eV too narrow, and can close."], "caution": "Some of these results are doubtful; see the notes after them.", "structure": {"cell": {"a": 8.215, "b": 7.454, "c": 6.353, "beta": 129.07}, "sites": [["Cu", "2a", 0, 0, 0], ["Cu", "4b", 0.1694, 0.282, 0.5932], ["P", "2a", 0.6441, 0, 0.1264], ["O", "2a", 0.5835, 0, 0.31], ["Se", "2a", 0.9981, 0, 0.364], ["Se", "4b", 0.0346, 0.264, 0.8372]], "relaxed_in": "r²SCAN", "starting_structure": "a calculated one from the Open Quantum Materials Database"}, "values": {"host_band_gap_eV": 1.27, "stable_charges": [1, -1], "transition_levels": [{"charges": "+1/-1", "above_valence_band_eV": 0.32, "below_conduction_band_eV": 0.95}]}, "ground_state": {"method": "r²SCAN", "program": "our DFT code", "energy_above_hull_meV_per_atom": 122, "magnetic_order": "none"}, "notes_on_the_results": {"notes": ["VASP then ran HSE06 on three of the defect's structures and on the perfect cell, with the atoms held. Those are the states that were stable in r²SCAN or might become so, and the hybrid hasn't tested any other charge. The valence-band top is the perfect cell's highest level, moved by HSE06's own step from its k-point to the true top, and the gap of 1.3 eV is HSE06's by our DFT code. The step from the perfect cell's highest filled level to the valence-band top is 0.46 eV, by two HSE06 runs in our DFT code on r²SCAN's structures: the perfect supercell at its one k-point, and the crystal's own cell on a k-mesh. Having only one k-point shifts that level, usually downwards through the exact exchange, and counting the step from it cancels that error.", "As the Fermi level rises through the gap, the defect's charge goes from +1 to −1. (+1/−1) lies 0.32 eV above the valence-band top and 0.95 eV below the conduction-band bottom. It takes more than one electron at once (negative U), and there the charge 0 lies 0.26 eV higher by a hydrogen-like estimate.", "Counting from the valence-band top, the study from r²SCAN's energies, in the same gap, has (+1/−1) at 0.21 eV. That study's figures are by VASP.", "At a charge of +1, it has 1 P at 1.59 Å, where O had 1 P at 1.53 Å, and lies 0.3 Å off the site. At a charge of −1, it has 3 Cu at 2.04 to 2.08 Å, where O had 1 P at 1.53 Å and 2 Cu at 2.19 Å (of which 1 P is now 2.88 Å away), and lies 1.6 Å off the site, and one Cu atom has moved 0.7 Å towards the defect's site.", "At a charge of −1 at least one starting structure didn't settle, or rearranged the whole cell, and is left out."]}, "run_times": {"this_property": ["Our DFT code, r²SCAN single point (8 atoms, 60 k-points): 7 s on 4 vCPUs (Intel Xeon 6975P-C).", "Our DFT code, HSE06 single point with band energies (8 atoms, 5×5×5 k-mesh, bands at 2 k-points): 2.2 min on 16 vCPUs (AMD EPYC).", "Our DFT code, r²SCAN single point with band energies (8 atoms, 128 k-points, bands at 4 k-points): 18 s on 4 vCPUs (Intel Xeon 6975P-C).", "Our DFT code, r²SCAN DFPT Γ-point phonons, permittivity and Born charges with their ground state (8 atoms, 252 k-points, further k-points of its own for the field's response): 2.5 min on 16 vCPUs (AMD EPYC).", "pydefect, finite-size charge corrections, 11 runs: 2 to 3 s each on 4 vCPUs (AMD EPYC), summing to 30 s.", "Our DFT code, HSE06 single point of the perfect supercell for the step to the valence-band top (48 atoms, 1 k-point): 44 s on 16 vCPUs (Intel Xeon).", "Our DFT code, HSE06 single point with band edges for the step to the valence-band top (8 atoms, 150 k-points): 79 s on 16 vCPUs (Intel Xeon).", "Its runs, timed or not, include those on the perfect crystal, and the semilocal search for the defect's structures."]}}